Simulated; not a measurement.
{"step": "CCCHCHCCC* → CCHCHCC* + C2*", "face": "Mo(110)", "about": "Part of a network of reactions for the thermal atomic layer deposition of Mo on itself. The slab was cut from the crystal at rev-vdW-DF2's lattice (a = 3.149 Å), and is 6.7 Å thick, with its lowest 50% of atoms held. In rev-vdW-DF2's tests of this slab with Cl, CO and an adatom, a finer k-mesh than the energies' moved an energy of adsorption by up to 0.03 eV (1.5%), a wider cell (where the site was the same) by 0.02 eV (0.8%), and more held layers by 0.02 eV (0.9%), where the percentages are of those energies' mean size. ", "method": "Plane-wave PAW DFT in our DFT code. rev-vdW-DF2 made the structures and vibrations, from starts that learned potentials proposed, and r²SCAN+rVV10, optB88-vdW and RPBE are single points on those structures. optB88-vdW is close kin to rev-vdW-DF2, so their agreement shows little, and RPBE has no dispersion, so it binds large fragments too weakly. A star marks what is adsorbed. Each fragment is alone in its cell on a clean face, where a film that grows is crowded and rough. Energies are electronic, with no zero-point energy unless they say so. The slab is Mo64, with its lowest 32 atoms held, in a cell of 1.12 nm² by 22.5 Å, with a dipole correction. Its k-mesh is 2×2 shifted for structures and 3×3 for energies, which are extrapolated from a Gaussian smearing of 0.2 eV. Each energy had a search for lower electronic states. rev-vdW-DF2's also tested for a magnet, and the other methods have spin only where it found one. Wavenumbers are with the slab held still, so by the reduced mass the stretch of a bond to one of its atoms is too low, by up to about half where that atom is much the lighter. Reactants and products are each at their lowest found, and apart, from runs that aren't among those timed here. Atoms count as bonded within 1.22 times the sum of their covalent radii plus 0.1 Å, and hollows of different stacking aren't told apart.", "search": "The learned potential PET-MAD began 18 scans and 40 guesses with the bonds half made, and refined the lowest, which it also tried at 24 other places. Another learned potential climbed from 32 copies of the lowest tops. DFT tried 3 of the lowest paths, and a lower one may exist. Moves between sites and conformers are taken to be faster than the step. One calculator jumped between all these structures, which is the likely cause of any warning on its trajectory's energy.", "known_errors": ["Against 15 barriers of small molecules on Ru, Rh, Ir and NiAl, derived from measurements (three are those of functionals that match molecular beams, one of them RPBE), the mean absolute error was 0.41 eV (46% of the mean size) in rev-vdW-DF2, 0.50 (55%) in r²SCAN+rVV10, 0.35 (39%) in optB88-vdW and 0.16 (18%) in RPBE. On average rev-vdW-DF2 put the 7 from the gas 0.56 eV (77%) too low, the 5 splittings on the surface 0.29 eV (31%) too low and the 3 recombinations 0.28 eV (22%) too high. In rev-vdW-DF2, 29 differences between them of over 0.2 eV (0.87 on average) were 58% off, and 86% had the right sign. So rev-vdW-DF2 missed our pass mark (0.2 eV and 25%, with differences under 50% off and 85% right in sign). RPBE met it. Trends between faces are barely tested. No measured case had a halogen, a precursor or a large ligand, or was on Mo or a silicide.", "A random 162 steps were searched again on PET-MAD alone, about three times as hard and from another seed. In rev-vdW-DF2 its top was over 0.1 eV lower (about 14% of a typical barrier) in 24, and that much higher in 11. Only 10 of the lower ones were converged saddles that lead to the products, and those were at most 0.5 eV lower.", "As a test of the program alone, VASP made r²SCAN+rVV10 single points on the same structures for 1099 steps of smaller fragments without spin. Its barriers differed from our DFT code's by a mean 0.004 eV (0.6% of their mean size), and by at most 0.03."], "outcome": "The top is a saddle that was converged on DFT's forces, with a negative curvature along its mode. DFT relaxations from its two sides gave the structures before and after it. Those could stop at 0.05 eV/Å, so either may be a shelf and no true minimum.", "top_above_the_reactants_eV": {"rev-vdW-DF2": 1.05, "r²SCAN+rVV10": 1.12, "optB88-vdW": 1.03, "RPBE": 1.09, "range": "0.09 eV, 8% of their mean size (0.09 eV without RPBE)"}, "reaction_energy_eV": {"rev-vdW-DF2": -0.55, "r²SCAN+rVV10": -0.58, "optB88-vdW": -0.6, "RPBE": -0.58, "range": "0.05 eV, 9% of their mean size (0.05 eV without RPBE)", "signs": "agree"}, "rates": {"about": "By transition-state theory, at kT/h over the highest in free energy of the top and the two sides, with no tunnelling, diffusion or count of equivalent paths. Where two fragments meet, a constant is per site, and is to be multiplied by both coverages. The adsorbate's atoms vibrate harmonically on a rigid slab, with imaginary modes and those under 50 cm⁻¹ raised to that, which understates the entropy of what is loosely bound.", "°C": [200, 300, 400], "forward": {"rev-vdW-DF2_zero_point_change_to_the_top_eV": -0.05, "rev-vdW-DF2_prefactor_over_the_top_at_300_°C_per_s": "8.0e+12", "log10_rate_constant_per_s": {"rev-vdW-DF2": [2.3, 4.2, 5.5], "r²SCAN+rVV10": [1.5, 3.5, 5.0], "optB88-vdW": [2.5, 4.3, 5.6], "RPBE": [1.8, 3.8, 5.2], "range": [1.0, 0.8, 0.6], "range_without_RPBE": [1.0, 0.8, 0.6]}}, "backward": {"rev-vdW-DF2_zero_point_change_to_the_top_eV": -0.03, "rev-vdW-DF2_prefactor_over_the_top_at_300_°C_per_s": "9.9e+12", "log10_rate_constant_per_s": {"rev-vdW-DF2": [-3.7, -0.7, 1.3], "r²SCAN+rVV10": [-4.8, -1.7, 0.5], "optB88-vdW": [-4.1, -1.1, 1.0], "RPBE": [-4.5, -1.4, 0.8], "range": [1.1, 1.0, 0.8], "range_without_RPBE": [1.1, 1.0, 0.8]}}}, "in_rev-vdW-DF2": {"apart": {"CCCHCHCCC*": "C to 3 Mo (×5); C to 1 Mo (×2)", "C2*": "C to 3 Mo (×2)", "CCHCHCC*": "C to 3 Mo (×3); C to 1 Mo (×2)"}, "along_the_path": {"before": {"eV_against_the_top_on_the_structures_mesh": -1.04, "parting_C2–C3_Å": 1.42, "bonded": "C to 3 Mo (×5); C to 1 Mo (×2)"}, "top": {"eV_against_the_top_on_the_structures_mesh": 0.0, "parting_C2–C3_Å": 2.22, "bonded": "C to 3 Mo (×5); C to 1 Mo (×2)"}, "after": {"eV_against_the_top_on_the_structures_mesh": -0.69, "parting_C2–C3_Å": 2.7, "bonded": "C to 3 Mo (×5); C to 1 Mo (×2)"}}, "at_the_top": {"bonds_to_the_slab_Å": {"C1–Mo(s)": [2.08, 2.23, 2.25], "C2–Mo(s)": [2.12, 2.15, 2.39], "C3–Mo(s)": [2.07, 2.08, 2.18], "C4–Mo(s)": [2.4], "C6–Mo(s)": [2.47], "C8–Mo(s)": [2.25, 2.26, 2.38], "C9–Mo(s)": [2.0, 2.21, 2.24]}, "own_bonds_Å": {"C1–C2": 1.34, "C3–C4": 1.42, "C4–H5": 1.1, "C4–C6": 1.4, "C6–H7": 1.09, "C6–C8": 1.43, "C8–C9": 1.37}, "bader_charge_e": -3.19, "bader_charges_e": {"C1": -0.69, "C2": -0.57, "C3": -0.72, "C4": -0.07, "H5": 0.06, "C6": -0.04, "H7": 0.07, "C8": -0.52, "C9": -0.71}, "work_function_eV": {"clean": 4.84, "with_it": 4.62}, "d_band_centre_of_the_bonded_atoms_when_clean_eV": -0.21, "largest_move_of_a_slab_atom_Å": 0.25, "wavenumbers_cm-1": "107 180 252 287 304 345 381 389 410 417 425 459 489 508 574 728 792 876 946 1083 1165 1322 1359 1408 1499 3033 3057", "structure_Å": "C1 0.00 0.00 1.43; C2 -1.18 0.62 1.51; C3 -1.06 2.83 1.30; C4 -0.51 3.56 2.39; H5 0.30 3.18 3.01; C6 -0.96 4.88 2.55; H7 -0.51 5.57 3.27; C8 -1.96 5.33 1.63; C9 -3.00 6.18 1.39; Mo(s) -1.50 -0.87 -0.01; Mo(s) 1.36 -0.83 0.09; Mo(s) 0.37 1.74 0.08; Mo(s) -2.45 1.73 0.23; Mo(s) -0.46 4.47 0.17; Mo(s) -3.29 4.37 0.10; Mo(s) -1.47 7.01 0.02; Mo(s) -4.30 6.94 0.07"}}, "doubts": ["Some of these results are doubtful; see the notes after them."], "notes_on_the_results": {"doubts": ["On a rigid slab the saddle has no imaginary mode, so its lowest one is left out of the rates."]}, "run_times": ["a search for a fragment's poses with the learned potential PET-MAD (73 atoms): 372 s on 16 vCPUs (AMD EPYC).", "a search for a step's saddles with the learned potential PET-MAD (73 atoms): 1,513 s on 16 vCPUs (Intel Xeon).", "rev-vdW-DF2 search for a saddle and its ends in our DFT code, with the learned potential PET-MAD choosing the steps (73 atoms): 778 s on 16 vCPUs (AMD EPYC).", "rev-vdW-DF2 relaxation of a slab in our DFT code (64 atoms): 29 s on 16 vCPUs (AMD EPYC).", "rev-vdW-DF2 single point on a slab in our DFT code, with a search for lower electronic states, 3 runs (64 to 73 atoms): 19 to 958 s each on 16 vCPUs (AMD EPYC, Intel Xeon).", "r²SCAN+rVV10 single point on a slab in our DFT code, with a search for lower electronic states, 2 runs (64 to 73 atoms): 123 to 236 s each on 16 vCPUs (AMD EPYC).", "optB88-vdW single point on a slab in our DFT code, with a search for lower electronic states, 2 runs (64 to 73 atoms): 37 to 202 s each on 16 vCPUs (AMD EPYC, Intel Xeon).", "RPBE single point on a slab in our DFT code, with a search for lower electronic states, 2 runs (64 to 73 atoms): 32 to 154 s each on 16 vCPUs (AMD EPYC, Intel Xeon).", "searches for saddles and their ends with a learned potential, and not DFT (73 atoms): 30 s on one shared H100.", "rev-vdW-DF2 force constants of an adsorbate by finite differences in our DFT code, 2 runs (73 atoms): 312 to 1,390 s each on 16 vCPUs (AMD EPYC, Intel Xeon)."]}